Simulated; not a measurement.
{"property": "core-level binding energies and their shifts (XPS)", "surface": "bare Si(100), with buckled dimers (p(2×2))", "species": "SiMe3(NHSiMe3) (hexamethyldisilazane), adsorbed whole. Its N is bonded to 1 Si of the surface.", "structure_from": "r²SCAN+rVV10 in our DFT code relaxed it, after a search with a learned potential. It's the lowest structure found in which the adsorbate stays whole, but the search also met a lower product of a reaction. In that functional it lies at -1.14 eV from the clean slab and the free adsorbate.", "series": ["Core levels after adsorption of trimethylsilyl compounds, Me3SiX, on bare Si(100), with buckled dimers (p(2×2)), changing the group X", "Core levels after adsorption of SiMe3(NHSiMe3) on the bare (100) faces of group IV, changing the crystal", "Core levels after adsorption of SiMe3(NHSiMe3) on Si(100), changing how the surface is ended"], "slab": "The slab was cut from the bulk crystal, with 7 atomic layers and an H-capped back. The lowest 2 layers and their H are held. Here its cell has 58 Si, 35 H, 6 C and N in all, on 1.18 nm², which makes 0.85 of the added species per nm². The p(2×2) buckling stands in for the real face's closely related c(4×2).", "definition": "A binding energy is the energy that takes one electron out of that atom's core shell, with the other electrons relaxed and the nuclei held, as in the main line of an X-ray photoelectron spectrum (XPS). It counts from the clean face's vacuum level, with the substrate's own lines held where they are on the clean face, as spectra are aligned in practice. A measured spectrum counts from the sample's Fermi level, and so lies several eV lower, so it's the distances between the lines here, the substrate's included, that compare with one. A shift is this line less the other, so that a positive one is a higher binding energy. Its initial-state part is the change in the depth of the shell's Kohn–Sham level without a hole, and its final-state part is the rest, which is negative where the hole is better screened. Satellites, multiplets and vibrations are left out.", "method": "Plane-wave PAW DFT in VASP 6.6.1, in r²SCAN, HSE06 and PBEsol, all on that one structure, with a cutoff of 450 eV, real-space projectors, Gaussian smearing of 0.05 eV, a shifted 2×2 mesh, and the Coulomb kernel cut off across the vacuum. The PAW files are Si_GW, H, C and N_GW. Each energy is the difference of two self-consistent total energies, with and without the hole (ΔSCF). The hole is spherical and has no spin, and the rest of the core is frozen. The runs have no spin. The electron leaves the slab. Our own classical correction turns the thin slab, with a hole in every cell, into a thick solid with one hole. It treats the hole as a charge in a layered dielectric (after Komsa and Pasquarello, Phys. Rev. Lett. 110, 095505, 2013), whose permittivity is the slab's own answer to a field in r²SCAN. With a hole the bands' fillings are held, with few or no empty bands, so VASP's warnings of too few bands and of their order are expected. The energy is minimised until a step gains under 3 meV, or for at most 16 steps (twice, if those still gain over 30), in PBEsol from the ground state's orbitals, and then in each other functional from the last one's. That aims at the state which grows out of the ground state, though where the hole pulls an empty level down, electrons can drift into it. HSE06 took one point of that mesh, plus r²SCAN's change from there to the whole mesh. Charges are Bader's, from critic2, and count the hole's own. They're only a rough guide to a shift, since a hole makes its atom's basin swell, and the border between two atoms of one element moves easily. So a species' gain of Bader electrons overstates what the hole draws from the slab, most of all where its atom is bonded to the surface. A bond here is a distance within about 0.4 Å of the sum of two covalent radii.", "scale": "The calculation gives only differences, so each functional is made to match one measured line of each element, which no shift depends on: Si 2p3/2 at 107.1 eV in SiH4 gas (our estimate from the 107.3 eV that Ozaki et al., 2016 give for Si 2p, which we take for the doublet's centre); N 1s at 405.52 eV in NH3 gas (as given by Jana and Herbert, 2023); C 1s at 290.84 eV in CH4 gas (as given by Wang and Chong, 2025).", "known_errors": "Our lab check was on bare and ended faces of Si, Ge, diamond and SiC, small organic molecules on Si and Ge, and bare III–V faces. r²SCAN missed 31 measured shifts between two lines of one element in one sample by 0.12 eV on average, or 25% of their mean size (HSE06 by 0.12 eV and PBEsol by 0.14 eV), and by 0.6 at most, and had the right sign in 24 of the 25 of 0.2 eV or more. It missed 6 distances between lines of unlike elements by 0.17 eV on average, or 0.06% (HSE06 by 0.16 eV and PBEsol by 0.24 eV), and by 0.3 at most. In a change of those from one species or surface to another it missed by 0.23 eV, or 25% of the changes' mean size. That met our own marks. It had no case like this one, with such a species on this sort of substrate, so these values' errors may be larger. On the molecules by which we chose the PAW files, r²SCAN's shifts differed on average from those of all-electron PySCF, whose whole core relaxes, by 0.18 eV for Si (7%; 6 molecules; 0.11 eV in the final-state part alone), 0.04 eV for N (1%; 8 molecules; 0.02 eV in the final-state part alone) and 0.05 eV for C (1%; 10 molecules; 0.03 eV in the final-state part alone). In tests on a few insulators and semiconductors, a line moved by 0.03 eV on average and 0.16 at most with the holes twice as far apart, at the same coverage (21 holes, in PBEsol); by 0.03 eV on average and 0.10 at most with a thicker slab (9 holes, in PBEsol); by 0.01 eV on average and 0.08 at most with a finer k-mesh (15 holes, in PBEsol); by 0.03 eV on average and 0.13 at most with a cutoff of 600 eV and exact projectors (9 holes, in r²SCAN). No shift of a surface species from a free molecule was checked against measurements, and such a one also has the error of the face's vacuum level. The lines are for this coverage, and include the field of the species in the other cells. In three PBEsol tests outside metals, a quarter of the coverage moved a line by 0.14 to 0.37 eV, or 14 to 27% of the species' change to the vacuum level. A line also depends on its structure: bonds 0.02 Å shorter moved one molecule's Hf 4f by 0.22 eV.", "substrate": {"about": "Its own lines are of a hole on one atom near the clean slab's middle, which is only 4 Å under its outermost atoms, moved by their initial-state shifts to the mean of that element's atoms there.", "binding_energy_eV": {"Si 2p3/2": {"r²SCAN": 104.24, "HSE06": 104.29, "PBEsol": 104.34}}, "standard_deviation_of_those_atoms'_levels_in_r²SCAN_eV": {"Si": 0.17}, "electronic_permittivity_in_the_slab's_middle_in_r²SCAN": 12.7, "change_of_the_vacuum_level_from_the_clean_face's_in_r²SCAN_eV": -1.44}, "lines": [{"line": "Si 2p3/2", "atom": "Si1", "which_is": "Si in SiMe3(NHSiMe3), bonded to N and 3 C", "atoms_like_it_with_itself": 2, "bond_lengths_ang": {"N": [1.84], "C": [1.85, 1.86, 1.86]}, "height_over_the_clean_face's_outermost_heavy_atom_ang": 2.4, "binding_energy_eV": {"r²SCAN": 106.67, "HSE06": 106.67, "PBEsol": 106.53}, "shifts": [{"from": "the substrate's own line", "eV": {"r²SCAN": 2.43, "HSE06": 2.38, "PBEsol": 2.19}, "initial-state_part_in_r²SCAN_eV": 0.88, "final-state_part_in_r²SCAN_eV": 1.55}, {"from": "free SiMe3(NHSiMe3)'s Si bonded to N and 3 C", "eV": {"r²SCAN": 0.78, "HSE06": 0.76, "PBEsol": 0.64}, "initial-state_part_in_r²SCAN_eV": 2.26, "final-state_part_in_r²SCAN_eV": -1.48}], "in_r²SCAN": {"bader_charge_without_and_with_the_hole_e": [2.83, 1.99], "species'_gain_of_bader_electrons_with_the_hole": 0.18, "correction_for_the_hole's_images_already_included_eV": 2.99}}, {"line": "N 1s", "atom": "N2", "which_is": "N in SiMe3(NHSiMe3), bonded to H and 2 Si, and to Si of the surface", "atoms_like_it_with_itself": 1, "bond_lengths_ang": {"H": [1.04], "Si": [1.84, 1.86], "surface Si": [1.98]}, "height_over_the_clean_face's_outermost_heavy_atom_ang": 1.6, "binding_energy_eV": {"r²SCAN": 404.55, "HSE06": 404.57, "PBEsol": 404.47}, "shifts": [{"from": "free SiMe3(NHSiMe3)'s N bonded to H and 2 Si", "eV": {"r²SCAN": 1.44, "HSE06": 1.46, "PBEsol": 1.28}, "initial-state_part_in_r²SCAN_eV": 3.62, "final-state_part_in_r²SCAN_eV": -2.18}], "in_r²SCAN": {"bader_charge_without_and_with_the_hole_e": [-2.02, -1.65], "species'_gain_of_bader_electrons_with_the_hole": 0.25, "correction_for_the_hole's_images_already_included_eV": 2.82}}, {"line": "C 1s", "atom": "C3", "which_is": "C in SiMe3(NHSiMe3), bonded to 3 H and Si", "atoms_like_it_with_itself": 6, "bond_lengths_ang": {"H": [1.09, 1.09, 1.1], "Si": [1.85]}, "height_over_the_clean_face's_outermost_heavy_atom_ang": 1.0, "binding_energy_eV": {"r²SCAN": 289.42, "HSE06": 289.43, "PBEsol": 289.32}, "shifts": [{"from": "free SiMe3(NHSiMe3)'s C bonded to 3 H and Si", "eV": {"r²SCAN": -0.17, "HSE06": -0.17, "PBEsol": -0.32}, "initial-state_part_in_r²SCAN_eV": 1.67, "final-state_part_in_r²SCAN_eV": -1.84}], "in_r²SCAN": {"bader_charge_without_and_with_the_hole_e": [-0.79, -1.44], "species'_gain_of_bader_electrons_with_the_hole": 0.12, "range_of_the_like_atoms'_initial-state_shifts_from_this_one_eV": [-0.11, 0.14], "correction_for_the_hole's_images_already_included_eV": 2.79}}, {"line": "Si 2p3/2", "atom": "Si4", "which_is": "surface Si bonded to 3 Si, and to N of the species", "atoms_like_it_with_itself": 1, "bond_lengths_ang": {"Si": [2.38, 2.4, 2.41], "species N": [1.98]}, "height_over_the_clean_face's_outermost_heavy_atom_ang": -0.2, "binding_energy_eV": {"r²SCAN": 105.12, "HSE06": 105.2, "PBEsol": 105.14}, "shifts": [{"from": "the substrate's own line", "eV": {"r²SCAN": 0.87, "HSE06": 0.9, "PBEsol": 0.8}, "initial-state_part_in_r²SCAN_eV": 0.82, "final-state_part_in_r²SCAN_eV": 0.05}], "in_r²SCAN": {"bader_charge_without_and_with_the_hole_e": [0.27, -0.54], "correction_for_the_hole's_images_already_included_eV": 2.52}}], "agreement_of_the_functionals": {"shifts_whose_sign_they_agree_on": 5, "shifts_whose_sign_they_disagree_on": 0, "their_mean_span": "0.16 eV, or 14% of the shifts' mean size"}, "clean_face's_top_atoms'_binding_energies_in_r²SCAN_eV": ["Si bonded to 3 Si, 0.0 Å deep: 103.74", "Si bonded to 4 Si, 1.5 Å deep: 104.27", "Si bonded to 3 Si, 0.7 Å deep: 104.46"], "structure": {"about": "In Å, with z along the outward normal. The atoms with lines are numbered, and the rest of the species and the slab's nearest atoms follow.", "cell_ang": [[10.872, 0.0, 0.0], [0.0, 10.872, 0.0], [0.0, 0.0, 25.0]], "atoms": ["Si1 0.00 0.00 0.00", "N2 1.59 -0.58 -0.72", "C3 -1.18 0.38 -1.36", "Si4 1.63 -1.24 -2.59", "Si 2.64 -1.51 0.52", "C 1.98 -3.25 0.66", "H 1.23 -3.48 -0.10", "H 2.79 -3.96 0.53", "H 1.53 -3.40 1.64", "C 4.45 -1.28 0.17", "H 4.79 -1.55 -0.83", "H 4.99 -1.93 0.88", "H 4.74 -0.25 0.37", "C 2.48 -0.65 2.18", "H 1.49 -0.62 2.63", "H 2.89 0.36 2.16", "H 3.12 -1.24 2.86", "C -0.77 -1.35 1.02", "C 0.35 1.60 0.88", "H -0.94 -2.23 0.40", "H -1.75 -0.98 1.33", "H -0.23 -1.65 1.92", "H 0.98 1.52 1.77", "H 0.83 2.30 0.19", "H -0.60 2.05 1.18", "H -1.97 1.02 -0.95", "H -1.66 -0.51 -1.77", "H -0.71 0.92 -2.19", "H 2.14 0.29 -0.88", "Si 2.42 0.65 -3.80", "Si 3.26 -3.00 -2.47", "Si -0.33 -2.11 -3.70", "Si 4.04 1.70 -2.40", "Si 5.55 0.07 -3.10", "Si 8.22 2.91 -3.16", "Si 7.61 0.79 -3.92", "Si 4.88 -2.02 -3.85", "Si 10.37 3.50 -3.86", "Si -1.40 -3.78 -2.38", "Si 9.13 -0.67 -5.05", "Si 3.65 -0.63 -5.34", "Si 0.92 -3.32 -5.29", "Si 11.82 2.04 -5.07"]}, "run_times": ["the ground state of a slab in VASP, in PBEsol and then r²SCAN, with its answer to a field (100 atoms): 699 s on 16 vCPUs (AMD EPYC).", "the ground state of a slab in VASP, in PBEsol and then r²SCAN and then HSE06 (100 atoms): 604 s on 16 vCPUs (Intel Xeon).", "a core hole of a slab in VASP, in PBEsol and then r²SCAN, 4 runs (100 atoms): 254 to 388 s each on 16 vCPUs (AMD EPYC, Intel Xeon).", "a core hole of a slab in VASP, in PBEsol and then r²SCAN and then HSE06, 4 runs (100 atoms): 316 to 537 s each on 16 vCPUs (AMD EPYC, Intel Xeon)."]}